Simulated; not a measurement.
{"material": "amorphous SiO₂/largely crystalline HfO₂ with an oxide layer of W, at 10.9×10¹⁴ cations/cm²", "family": "thinner and thicker dipole layers between amorphous silica and largely crystalline hafnia", "design": {"dopant": "W", "codopant": null, "share": 50, "cations": 12}, "added_cations_1e14_per_cm2": {"W": 10.88}, "method": "Learned potentials made this structure. NEP89 quenched the two films, and PET-MAD relaxed them, and then, with every mass set to 25 u, melted the middle of the stack at 5000 K, held it at 3200 K for 4.5 ps, cooled it to 1400 K in 9 ps and then to 100 K, and relaxed it. r²SCAN at 500 eV (PAW, Γ point, dipole correction) then relaxed it for up to 12 steps, towards 0.12 eV/Å. Atoms tagged 0 stayed where the potentials put them, and those tagged 2 moved as one body. The undoped stacks' and crystalline oxides' values were calculated beforehand in the DFT code, with the same PAW files. A threshold shift is the vacuum step of a blank, which is the same stack with a layer of HfO₂, less this stack's. Each film's order is measured by the strongest Bragg peak of its outermost 12 cations, which is 1 in a perfect crystal. With only that many atoms, even a glass has a sizeable peak by chance. They are mostly atoms that are held during the melt, so either film can be less ordered nearer the layer. A cell counts only if a chain of bonds to oxygen joins the silica to the hafnia. By our own rule, a bond is within 1.25 times the sum of two covalent radii, or 3.1 Å for Ag, Cd, Hg, Tl, Pb, Bi and Po. This test wasn't applied to the blank's cells, or to those of the check against measurements. The blank's layer has as many cations as this one. What HSE06 adds to the blank is taken from a blank with eight.", "check_against_measurements": "At this dose the method failed its check. With La, Al and Y, mean shifts from the blank were 0.37 V off, where predicting no shift gives 0.29, though the three came out in the measured order. From the stack with no layer, which wasn't the check's zero, they were 0.20 V off. The measured values were interpolated or scaled from other doses, and the other elements and quantities are unchecked at this one. No measured shift was compared for W.", "limits": "There is no silicon channel, gate metal or fixed charge, and the layer was put at the interface by hand. The potentials have no explicit long-range electrostatics. PET-MAD's energies favour large dipoles more than r²SCAN's do, so it probably exaggerates differences between layers. The slab's free faces can set its gap. The melt's height is fixed by an assumed volume for each oxide, which the added thickness mostly repeats.", "zero_of_the_shifts": "The blank only adds HfO₂ to HfO₂, which should shift nothing, yet its vacuum step lies 0.41 ± 0.05 V from that of the stack with no layer, for an unknown cause. So the zero of these shifts is unsure by about that much, and those from the blank were mostly more negative than the measured ones. This layer's mean shift is negative from the blank and positive from the stack with no layer, so the calculation doesn't show which way it moves a threshold.", "threshold_shift_of_all_cells_V": {"mean": -0.392, "standard_error": 0.086, "cells": 108, "mean_from_the_stack_with_no_layer": 0.01}, "r2SCAN": {"vacuum_step_hafnia_less_silica_eV": -1.18, "slab_gap_eV": 2.479, "highest_filled_state_shares": {"O": 0.95, "Si": 0.0, "Hf": 0.05, "W": 0.0}, "lowest_empty_state_shares": {"O": 0.38, "Si": 0.0, "Hf": 0.0, "W": 0.61}, "threshold_shift_V": -0.077, "largest_force_left_eV_per_angstrom": 0.264, "dopants": {"W": {"effective_coordination_number": 4.34, "oxygen_bond_angstrom": 1.823, "share_of_its_oxygens_on_Si": 0.14, "share_of_its_oxygens_on_Hf": 0.24}}, "strongest_Bragg_peak_of_the_outermost": {"Hf": 1.0, "Si": 0.38}, "fewest_bonds_to_cut_to_part_the_films": 2, "Si_O_Si_bridges": 45, "oxygens_on_one_Si": 6, "O_O_bonds": 0}, "HSE06_on_that_structure": {"vacuum_step_hafnia_less_silica_eV": -1.244, "slab_gap_eV": 3.507}, "structure_from_the_learned_potentials": {"cell_angstrom": [10.5, 10.5, 33.0], "elements": "O Si Si O O Si Si O O Si O O Si O O O O O Si O O O O O O O O O Si O O Si O O O Si Si O O O Si O O O Si O O Si O O Si Si Si O Si O O O O Si O O Si Si Si O Si Si O O O O Hf Hf O Hf Hf O O O Hf Hf O O O O O O O O O O Hf O O O Hf Hf Hf O O O O O O Hf O Hf O O O O O O O O O Hf Hf Hf O O O Hf O O O Hf O O Hf Hf Hf O O Hf O O Hf O O Hf O Hf O W O O O O W O O O O O O O O O O W W O O W W O O O O O O W O W O O O W W O O O W W O O O O O O", "tags": "100010111110100100110000101010101110111100001000010111000110101000100110121112112212122212122221121221112221121211222221211111121211212222111122111111111111111111111111111111111111111111111111", "positions_angstrom": [[0.047, 10.495, 10.069], [2.773, 7.508, 6.132], [5.548, 6.995, 6.936], [3.584, 1.217, 7.877], [2.664, 1.418, 10.26], [3.217, 6.475, 8.643], [0.01, 4.773, 10.564], [0.574, 10.203, 14.855], [2.832, 6.892, 10.21], [5.363, 9.526, 11.187], [8.29, 2.537, 9.228], [2.497, 7.604, 7.732], [1.764, 2.221, 11.333], [8.548, 8.969, 5.974], [0.393, 4.509, 6.711], [1.056, 8.749, 11.86], [6.854, 7.806, 7.448], [10.115, 5.268, 9.074], [3.99, 1.051, 9.425], [4.316, 8.069, 15.758], [9.142, 8.653, 8.545], [6.147, 5.694, 6.175], [2.276, 0.732, 5.745], [8.913, 0.657, 7.512], [4.946, 6.008, 11.859], [10.33, 0.14, 5.367], [1.827, 2.917, 19.127], [8.212, 4.478, 7.418], [0.205, 10.179, 11.673], [4.796, 1.503, 5.595], [0.918, 3.413, 10.601], [2.027, 4.667, 6.665], [3.828, 1.863, 17.754], [9.114, 10.14, 12.123], [5.227, 2.027, 9.796], [0.05, 9.358, 8.965], [5.41, 3.619, 9.589], [4.564, 10.101, 9.9], [6.338, 0.048, 12.001], [6.282, 8.146, 11.034], [6.69, 4.342, 6.875], [7.545, 0.778, 5.251], [4.416, 7.71, 5.98], [2.776, 3.269, 6.255], [7.825, 0.428, 11.468], [5.593, 3.934, 8.018], [2.401, 5.958, 5.697], [9.656, 5.201, 7.527], [9.346, 6.672, 6.916], [8.014, 2.014, 11.745], [8.824, 0.057, 5.98], [5.388, 7.476, 12.252], [1.378, 7.448, 10.825], [0.717, 8.011, 9.506], [1.202, 10.078, 6.072], [2.55, 5.073, 8.153], [4.798, 6.534, 8.297], [0.662, 6.059, 11.34], [4.087, 4.228, 10.306], [6.364, 1.635, 6.008], [6.678, 4.081, 10.47], [6.475, 1.238, 7.59], [8.044, 3.24, 10.693], [3.366, 1.736, 6.362], [7.773, 1.135, 8.574], [0.888, 9.844, 7.663], [5.578, 7.18, 15.252], [8.456, 7.984, 7.24], [6.737, 3.186, 5.763], [6.032, 7.393, 13.731], [7.646, 0.147, 9.847], [1.851, 8.677, 5.479], [4.519, 3.074, 23.647], [4.566, 2.176, 27.323], [2.604, 1.966, 23.565], [8.052, 3.152, 23.607], [1.104, 8.509, 23.605], [2.815, 1.028, 27.747], [3.216, 5.354, 13.554], [9.764, 9.79, 24.088], [2.813, 10.094, 26.22], [6.318, 10.092, 26.218], [9.894, 9.244, 17.473], [4.565, 3.429, 25.741], [6.304, 2.019, 23.942], [6.318, 8.719, 27.688], [9.816, 8.718, 27.699], [8.076, 8.681, 25.736], [1.568, 7.28, 21.606], [2.813, 6.28, 27.748], [6.304, 9.791, 24.103], [4.566, 0.705, 25.932], [9.813, 4.838, 26.224], [8.065, 5.957, 25.928], [6.316, 1.027, 27.746], [2.866, 9.784, 24.065], [8.004, 8.389, 23.646], [4.565, 7.427, 27.32], [2.975, 5.759, 22.314], [1.057, 8.681, 25.736], [8.068, 3.431, 25.739], [0.98, 0.887, 17.42], [6.255, 7.245, 23.996], [0.499, 6.635, 18.413], [1.064, 0.708, 25.931], [2.812, 4.84, 26.226], [4.564, 5.954, 25.933], [1.024, 3.226, 23.663], [6.332, 4.517, 24.118], [6.317, 3.469, 27.694], [9.888, 1.99, 23.795], [8.068, 0.708, 25.928], [9.926, 7.326, 23.511], [7.789, 7.025, 22.125], [1.064, 3.43, 25.744], [2.811, 8.72, 27.688], [6.315, 6.279, 27.747], [8.068, 2.175, 27.322], [6.315, 4.841, 26.223], [6.228, 5.767, 22.468], [4.566, 8.679, 25.736], [4.613, 9.694, 22.133], [2.731, 7.238, 23.808], [6.297, 0.576, 22.46], [7.965, 4.511, 22.12], [9.896, 4.609, 23.868], [9.677, 7.556, 20.641], [8.067, 7.427, 27.319], [4.578, 4.448, 22.25], [9.811, 3.467, 27.698], [9.632, 0.483, 22.361], [3.007, 0.423, 22.248], [1.062, 7.428, 27.321], [2.754, 4.543, 24.091], [9.812, 6.275, 27.749], [9.816, 10.089, 26.222], [9.815, 1.024, 27.749], [1.063, 5.955, 25.933], [4.546, 8.346, 23.648], [4.976, 4.261, 18.173], [0.271, 2.059, 21.385], [9.425, 5.929, 22.094], [2.815, 3.47, 27.699], [1.064, 2.174, 27.326], [3.206, 3.386, 15.6], [4.789, 5.616, 19.186], [1.653, 7.961, 16.508], [4.87, 7.161, 18.102], [5.053, 5.635, 15.481], [6.166, 5.615, 20.295], [0.596, 3.431, 20.3], [1.37, 5.57, 15.085], [7.988, 9.74, 22.182], [9.552, 2.012, 15.975], [2.763, 3.024, 12.33], [3.26, 9.851, 17.691], [6.304, 0.68, 20.245], [7.998, 1.752, 22.132], [8.315, 7.073, 18.341], [8.472, 9.961, 15.656], [9.66, 3.088, 19.081], [7.647, 0.453, 19.148], [9.136, 3.26, 17.288], [2.777, 5.883, 17.048], [7.256, 9.483, 18.132], [2.538, 1.016, 18.436], [10.061, 0.146, 16.138], [10.328, 5.084, 20.446], [9.119, 0.32, 20.068], [2.832, 0.676, 20.186], [2.648, 7.722, 19.05], [7.84, 1.783, 17.966], [5.373, 3.532, 12.964], [0.796, 7.746, 19.95], [6.902, 7.575, 16.093], [0.622, 6.308, 16.587], [9.62, 7.08, 16.014], [1.591, 4.141, 21.857], [4.606, 1.71, 22.135], [8.303, 8.226, 17.103], [3.282, 8.066, 17.414], [4.586, 6.976, 22.1], [4.324, 8.752, 12.221], [10.467, 4.513, 16.972], [3.267, 5.056, 15.417], [4.105, 4.36, 12.228], [1.049, 10.058, 22.248], [9.113, 4.313, 11.233], [0.862, 9.419, 19.635], [0.928, 1.07, 12.154], [7.813, 4.238, 16.887], [3.291, 5.436, 20.163]]}, "structure_after_r2SCAN": {"cell_angstrom": [10.5, 10.5, 33.0], "elements": "O Si Si O O Si Si O O Si O O Si O O O O O Si O O O O O O O O O Si O O Si O O O Si Si O O O Si O O O Si O O Si O O Si Si Si O Si O O O O Si O O Si Si Si O Si Si O O O O Hf Hf O Hf Hf O O O Hf Hf O O O O O O O O O O Hf O O O Hf Hf Hf O O O O O O Hf O Hf O O O O O O O O O Hf Hf Hf O O O Hf O O O Hf O O Hf Hf Hf O O Hf O O Hf O O Hf O Hf O W O O O O W O O O O O O O O O O W W O O W W O O O O O O W O W O O O W W O O O W W O O O O O O", "tags": "100010111110100100110000101010101110111100001000010111000110101000100110121112112212122212122221121221112221121211222221211111121211212222111122111111111111111111111111111111111111111111111111", "positions_angstrom": [[0.028, 10.492, 10.068], [2.773, 7.508, 6.132], [5.548, 6.995, 6.936], [3.584, 1.217, 7.877], [2.586, 1.353, 10.216], [3.217, 6.475, 8.643], [0.018, 4.749, 10.552], [0.444, 9.96, 15.605], [2.837, 6.938, 10.194], [5.248, 9.55, 11.324], [8.307, 2.527, 9.23], [2.497, 7.604, 7.732], [1.733, 2.162, 11.313], [8.548, 8.969, 5.974], [0.393, 4.509, 6.711], [1.02, 8.729, 11.852], [6.854, 7.806, 7.448], [10.115, 5.268, 9.074], [3.962, 1.056, 9.436], [4.184, 7.952, 16.435], [9.142, 8.653, 8.545], [6.147, 5.694, 6.175], [2.276, 0.732, 5.745], [8.913, 0.657, 7.512], [4.324, 6.229, 12.337], [10.33, 0.14, 5.367], [1.629, 2.66, 19.865], [8.212, 4.478, 7.418], [0.17, 10.156, 11.664], [4.796, 1.503, 5.595], [0.916, 3.381, 10.597], [2.027, 4.667, 6.665], [3.515, 1.544, 18.442], [9.083, 10.125, 12.112], [5.123, 2.11, 9.837], [0.05, 9.358, 8.965], [5.384, 3.694, 9.624], [4.559, 10.122, 9.965], [6.33, 0.038, 12.026], [5.992, 8.058, 11.364], [6.69, 4.342, 6.875], [7.545, 0.778, 5.251], [4.416, 7.71, 5.98], [2.776, 3.269, 6.255], [7.797, 0.426, 11.462], [5.593, 3.934, 8.018], [2.401, 5.958, 5.697], [9.656, 5.201, 7.527], [9.346, 6.672, 6.916], [7.987, 2.011, 11.736], [8.824, 0.057, 5.98], [5.01, 7.64, 12.635], [1.372, 7.439, 10.81], [0.701, 8.002, 9.5], [1.202, 10.078, 6.072], [2.55, 5.073, 8.153], [4.798, 6.534, 8.297], [0.707, 6.022, 11.322], [4.162, 4.415, 10.434], [6.364, 1.635, 6.008], [6.705, 4.104, 10.452], [6.475, 1.238, 7.59], [8.045, 3.239, 10.686], [3.366, 1.736, 6.362], [7.773, 1.135, 8.574], [0.888, 9.844, 7.663], [5.37, 7.149, 15.682], [8.456, 7.984, 7.24], [6.737, 3.186, 5.763], [5.598, 7.571, 14.14], [7.619, 0.147, 9.845], [1.851, 8.677, 5.479], [4.338, 2.782, 24.394], [4.377, 1.875, 28.077], [2.409, 1.683, 24.288], [7.879, 2.862, 24.354], [0.914, 8.245, 24.369], [2.626, 0.726, 28.501], [3.024, 4.849, 13.968], [9.576, 9.508, 24.835], [2.624, 9.792, 26.974], [6.129, 9.791, 26.972], [9.654, 8.918, 18.143], [4.376, 3.128, 26.495], [6.127, 1.728, 24.674], [6.129, 8.418, 28.442], [9.627, 8.417, 28.453], [7.887, 8.38, 26.49], [1.314, 6.862, 22.27], [2.624, 5.979, 28.502], [6.104, 9.505, 24.839], [4.377, 0.403, 26.686], [9.624, 4.537, 26.978], [7.876, 5.656, 26.682], [6.127, 0.726, 28.5], [2.684, 9.504, 24.81], [7.82, 8.102, 24.395], [4.376, 7.125, 28.074], [2.788, 5.45, 23.042], [0.868, 8.379, 26.49], [7.879, 3.13, 26.493], [0.701, 0.582, 18.239], [6.073, 6.96, 24.732], [0.299, 6.296, 18.968], [0.875, 0.406, 26.685], [2.623, 4.539, 26.98], [4.375, 5.653, 26.687], [0.842, 2.948, 24.434], [6.163, 4.227, 24.861], [6.128, 3.167, 28.448], [9.723, 1.707, 24.516], [7.878, 0.406, 26.682], [9.761, 7.058, 24.221], [7.644, 6.732, 22.878], [0.875, 3.128, 26.498], [2.622, 8.418, 28.442], [6.126, 5.978, 28.501], [7.878, 1.873, 28.076], [6.126, 4.54, 26.977], [6.063, 5.489, 23.22], [4.377, 8.378, 26.49], [4.415, 9.406, 22.859], [2.515, 6.966, 24.501], [6.118, 0.296, 23.189], [7.827, 4.224, 22.861], [9.708, 4.331, 24.638], [9.422, 7.28, 21.228], [7.878, 7.125, 28.073], [4.412, 4.155, 23.004], [9.622, 3.165, 28.452], [9.455, 0.19, 23.089], [2.82, 0.142, 22.981], [0.873, 7.126, 28.075], [2.578, 4.258, 24.836], [9.623, 5.974, 28.502], [9.626, 9.787, 26.976], [9.626, 0.722, 28.503], [0.874, 5.654, 26.686], [4.358, 8.066, 24.388], [4.859, 3.916, 18.976], [0.045, 1.751, 22.042], [9.282, 5.641, 22.827], [2.626, 3.168, 28.453], [0.875, 1.872, 28.08], [3.304, 3.176, 16.171], [4.636, 5.309, 19.921], [1.509, 7.658, 17.134], [4.745, 6.838, 18.763], [4.89, 5.573, 15.768], [5.996, 5.368, 21.045], [0.401, 3.161, 21.013], [1.242, 5.269, 15.654], [7.8, 9.449, 22.938], [9.438, 1.741, 16.609], [2.792, 2.908, 12.287], [3.058, 9.477, 18.477], [6.228, 0.382, 20.927], [7.823, 1.463, 22.875], [8.059, 6.605, 18.737], [8.315, 9.681, 16.28], [9.443, 2.884, 19.795], [7.565, 0.015, 19.86], [9.037, 2.964, 17.974], [2.774, 5.625, 17.529], [7.078, 9.043, 18.847], [2.318, 0.601, 19.159], [9.866, -0.114, 16.836], [10.22, 4.873, 21.135], [8.996, -0.134, 20.839], [2.622, 0.42, 20.928], [2.446, 7.239, 19.65], [7.914, 1.269, 18.635], [5.379, 3.684, 12.939], [0.569, 7.32, 20.606], [6.761, 7.414, 16.467], [0.479, 6.058, 17.142], [9.499, 6.822, 16.535], [1.358, 3.845, 22.618], [4.426, 1.421, 22.873], [8.098, 7.917, 17.67], [3.162, 7.678, 18.084], [4.4, 6.681, 22.859], [4.122, 9.028, 12.43], [10.294, 4.232, 17.551], [3.163, 4.814, 15.842], [3.957, 4.385, 12.375], [0.865, 9.748, 22.976], [9.13, 4.293, 11.236], [0.775, 8.989, 20.322], [0.898, 1.035, 12.165], [7.618, 3.805, 17.634], [3.152, 5.096, 20.91]]}, "notes_on_the_results": {"note": "This is one small cell. Its step scatters from cell to cell by 0.6 to 1.2 V, depending on the layer, so only the mean of many is a prediction. A state's shares are as the DFT code divides it among the atoms, and another division would give other shares. In 25 of the 108 cells in the mean, cutting 3 bonds or fewer would part the two films. The other 83 have a mean shift of −0.36 ± 0.10 V."}, "run_times": ["melt and quench of 2 cells with the learned potential PET-MAD, 64 runs (192 atoms): 2,823 to 6,207 s each on 4 vCPUs (AMD EPYC, Intel Xeon).", "r²SCAN relaxation, 128 runs (192 atoms): 179 to 1,510 s each on 16 vCPUs (AMD EPYC, Intel Xeon).", "HSE06 single point, 4 runs (192 atoms): 663 to 1,367 s each on 16 vCPUs (AMD EPYC, Intel Xeon)."]}